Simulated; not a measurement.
{"formula": "LaTa3O9", "space_group": "P2_1/m", "property": "point defect", "of": {"defect": "La vacancy"}, "method": {"name": "r²SCAN supercell at one k-point, searched from several starting structures in PBEsol, corrected for its size, and set against HSE06's band edges", "program": "VASP 6.6.1, with our DFT code for the band edges and the permittivity, and pydefect 0.10.1 for the correction", "known_error": "This sort of defect wasn't checked systematically, but donors' levels deeper than 0.1 eV were 0.4 eV from measured ones on average, and anion vacancies' 0.6 eV, and localised holes were up to 0.8 eV too deep; formation energies were 0.5 eV off for Schottky and Frenkel pairs, nearly all in halides, and a like calculation of neutral oxygen vacancies was 0.8 eV off."}, "notes": ["Charges from +3 to −3 were calculated, in a supercell of 104 atoms whose images lie 11.2 Å apart. There, at one mean-value k-point, away from Γ, VASP relaxed 47 defect structures with PBEsol, and then, with r²SCAN, the best at each charge that the defect held. A relaxation stops, often at its first step in the second functional, once it is predicted to gain under 4 meV more in the first or 8 meV in the second, and that gain is counted. One that runs out of steps may have up to 50 meV left. The size correction (after Kumagai and Oba) uses a static permittivity taken as 30 to over 200 by axis. In our DFT code's perturbation theory with r²SCAN a polar vibration is imaginary, at 63i cm⁻¹, so the crystal has no static permittivity of its own, and that vibration is taken as real and very soft.", "Only the nearest neighbours are listed, so longer bonds may be left out. In such a compound of Ta, HSE06's gap may be too wide as well as too narrow, and the levels' depths err with it. The edges' error also passes into the formation energies of charged states, and of those with a shallow or localised carrier.", "The remaining notes are on the crystal's structure and ground state.", "In a wide-gap oxide of Ti, V, Nb, Ta, Mo or W, the gap in r²SCAN is typically 0 to 15% below the measured edge of absorption, by our tests."], "caution": "Some of these results are doubtful; see the notes after them.", "values": {"host_band_gap_eV": 4.65, "stable_charges": null, "transition_levels": [{"charges": "+3/+2", "above_valence_band_eV": null, "below_conduction_band_eV": null}, {"charges": "+2/+1", "above_valence_band_eV": null, "below_conduction_band_eV": null}, {"charges": "+1/0", "above_valence_band_eV": null, "below_conduction_band_eV": null}, {"charges": "0/-2", "above_valence_band_eV": null, "below_conduction_band_eV": null}, {"charges": "-2/-3", "above_valence_band_eV": 1.1, "below_conduction_band_eV": 3.56, "kind": "hole localised at the defect"}], "formation_energy_with_fermi_level_at_valence_band_top_eV": {"+3": 4.59, "+2": null, "+1": 5.25, "0": 5.97, "-1": 6.88, "-2": 7.62, "-3": 8.72}, "formation_energy_with_fermi_level_in_mid_gap_eV": 1.74, "growth_for_these_energies": {"favours_the_defect": "most", "chemical_potentials_from_elements_at_0_K_eV": {"La": -8.71}, "in_equilibrium_with": ["O₂ gas at 1000 K and 1 bar", "solid LaTa₇O₁₉ from the Materials Project"]}, "opposite_growth": {"chemical_potentials_from_elements_at_0_K_eV": {"La": -3.55}, "in_equilibrium_with": ["elemental Ta", "solid LaTaO₄ from the Materials Project"], "adds_to_formation_energy_eV": 5.17}, "unpaired_electrons": {"+3": 0, "+1": 0, "0": 1, "-2": 1, "-3": 0}, "capture_of_a_carrier": {"charge_before": -2, "captures": "electron", "zero_phonon_line_eV": 3.55, "relaxation_energy_eV": 1.37, "mean_phonon_energy_meV": 58, "huang_rhys_factor": 23.8, "classical_barrier_to_nonradiative_capture_eV": 0.87, "emission_peak_if_radiative_eV": 2.19, "emission_width_at_300_K_eV": 0.74}}, "structure": {"cell": {"a": 5.489, "b": 7.6, "c": 8.212, "beta": 92.32}, "sites": [["La", "2e", 0.0332, 0.25, 0.4348], ["Ta", "2a", 0, 0, 0], ["Ta", "4f", 0.4751, 0.0068, 0.6999], ["O", "2e", 0.0785, 0.25, 0.9875], ["O", "2e", 0.3637, 0.25, 0.6641], ["O", "2e", 0.449, 0.25, 0.3121], ["O", "4f", 0.1595, 0.5504, 0.7888], ["O", "4f", 0.27, 0.535, 0.4682], ["O", "4f", 0.3126, 0.5449, 0.1237]], "relaxed_in": "r²SCAN", "starting_structure": "a calculated one from the Alexandria database"}, "ground_state": {"method": "r²SCAN", "program": "our DFT code", "energy_above_hull_meV_per_atom": 0, "magnetic_order": "none"}, "notes_on_the_results": {"notes": ["By its imaginary polar vibration the perfect crystal would distort at 0 K, and these numbers are for the undistorted form.", "Aligned by the mean electrostatic potential, HSE06's valence-band top lies 0.70 eV below r²SCAN's, and its conduction-band bottom 0.30 eV above r²SCAN's, whose gap is 3.65 eV with the supercell's settings. These values leave out spin–orbit coupling, which narrows the ground state's gap by 0.04 eV. Unless it is said below, a deep level stays put while those edges move, so its depth changes by that edge's shift.", "The level (+2/+1) isn't settled: at a charge of +2, its electron might trap itself in so polar a crystal, and no distortion that would trap it was calculated. Whatever that state's energy, the charges +3 and +1 cross 0.33 eV above the valence-band top and 4.32 eV below the conduction-band bottom. The charge of +1 may not be stable at all, since the state at a charge of +2 may lie lower. At the level (−2/−3) the hole is localised on a single O (one with 2 Ta neighbours). Its energy is taken from the orbital that it empties, in the distorted cell with that orbital filled, since r²SCAN would spread it out, and moves with the valence-band top from r²SCAN to HSE06.", "At a charge of −3, its 8 nearest O (at first 2.49 to 2.58 Å away) move about 0.15 Å outwards. At a charge of 0, with one unpaired electron and 89% of the atoms' spin on two O, its 8 nearest O (at first 2.49 to 2.58 Å away) move by up to 0.2 Å outwards and 0.2 Å inwards, and two O have formed a bond of 1.32 Å. At a charge of +1, one O atom nearby moves 1.8 Å towards the site, and then has 2 O at 1.47 Å. At a charge of +3, one O atom nearby moves 1.5 Å towards the site, and then has 2 O at 1.40 to 1.70 Å, while one other O atom moves 1.3 Å towards the site, and 4 atoms have between them formed 2 O–O bonds of 1.41 Å. At a charge of −2 the defect has the localised hole. 72% of its orbital is on one O. The O's 2 bonds to Ta, of 1.96 Å, lengthen by 0.14 Å.", "At a charge of −1 it or the atoms near it can rearrange, but the best such structure that was found misses being stable by 0.09 eV where it comes nearest: its 8 nearest O (at first 2.49 to 2.58 Å away) move by up to 0.3 Å outwards and 0.2 Å inwards, and two O have formed a bond of 1.49 Å.", "At a charge of −2 the defect can capture an electron from the conduction-band bottom, which frees 3.55 eV. The atoms then move, by 3.3 amu^½ Å in mass-weighted distance, and give 1.37 eV to phonons, so the emission peaks at 2.19 eV. Of that relaxation, 0.39 eV is the correction for the cell's size, mostly for the ions' polarisation beyond it. The motion and its forces are only those within the cell. By the forces that set off that motion, the phonons' mean energy is 58 meV, and so the Huang–Rhys factor is 24. That makes the band 0.66 eV wide at half its height in the cold, and 0.74 eV at 300 K. The two states' parabolas cross 0.87 eV up, which is the classical barrier to capture without light. Any error in HSE06's gap passes into these energies. Stiff modes rule the phonons' mean energy, so the Huang–Rhys factor is a lower bound. In our tests in GaN, this method's emission peaks were 0.15 to 0.9 eV too low.", "At a charge of +3 at least one starting structure didn't settle, or rearranged the whole cell, and is left out. At a charge of −1 or above, the vacancy's holes can bond the anions around it in many ways. So further starting structures brought those anions together, or moved one towards the empty site. The most promising new structures, if any, were also relaxed in r²SCAN, and count where it finds them clearly lower. A still lower one isn't ruled out.", "These further numbers aren't settled. A state at a charge of +2 isn't counted, since this method can't put a further, loosely held hole on the same footing as the trapped first one. If it is counted, then by r²SCAN's own states, at +3, +2, +1, 0, −1 and −3, without the trapped one, (+3/+2) lies 0.61 eV inside the valence band, and (+2/−3) lies 0.95 eV above the valence-band top. With the Fermi level at (+3/+1), the uncounted state at a charge of +2 lies 0.94 eV below the two that cross there. With the Fermi level at (+1/0), the uncounted state at a charge of +2 lies 0.56 eV below the two that cross there. With the Fermi level at (0/−2), the uncounted state at a charge of +2 lies 0.34 eV below the two that cross there. That leaves the list of stable charges and the levels (+3/+1), (+1/0) and (0/−2) unsettled.", "There is only a bound on the energy at a charge of +2, so the levels on either side aren't settled. Whether the perfect crystal traps a hole as deeply isn't known.", "These numbers aren't settled, and are only for information. The charges that came out stable are +3, +1, 0, −2 and −3. With the Fermi level at the valence-band top, the formation energy came out at 9.23 eV or less at a charge of +2. A bound isn't a run's energy, but that of the next charge with a weakly bound carrier added. Counted from the valence-band top, the runs put the level (+3/+1) at 0.33 eV, the level (+1/0) at 0.72 eV and the level (0/−2) at 0.82 eV.", "O₂ is taken as no richer than at 1000 K and 1 bar, and all else is at 0 K. With the Fermi level less than 1.75 eV below the conduction-band bottom its energy is below zero, so it would form until it had pushed the Fermi level back."]}, "run_times": {"this_property": ["Our DFT code, HSE06 single point with band energies (26 atoms, 16 k-points, bands at 3 k-points): 1.9 min on 16 vCPUs (AMD EPYC).", "Our DFT code, r²SCAN single point with band energies (26 atoms, 54 k-points, bands at 4 k-points): 9 s on 16 vCPUs (AMD EPYC).", "Our DFT code, r²SCAN DFPT Γ-point phonons, permittivity and Born charges with their ground state (26 atoms, 24 k-points, further k-points of its own for the field's response): 81 s on 16 vCPUs (AMD EPYC).", "pydefect, finite-size charge corrections, 57 runs: 2 to 9 s each on 4 vCPUs, summing to 3.0 min.", "Its runs, timed or not, include those on the perfect crystal, and any on an element, but not those behind its hull of competing phases."]}}